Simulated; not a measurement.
{"formula": "Cu2CdGeSe4", "space_group": "Pc", "property": "Seebeck coefficient against doping and temperature", "of": {"carriers": "electrons"}, "method": {"name": "Boltzmann equation at a constant relaxation time, on r²SCAN's bands with spin–orbit coupling", "program": "The DFT code and BoltzTraP2 26.3.1", "known_error": "In our tests on 18 doped crystals with gaps under 1 eV in r²SCAN, it missed 76 measured coefficients by 24 μV/K in the median, and nine in ten by under 100."}, "notes": ["BoltzTraP2 interpolated the bands from 97 k-points that symmetry leaves distinct, and misses further points near the edges by about 2 meV.", "The undoped values hang on the gap, and the coefficient above all on the assumption that electrons and holes have the same relaxation time. At 300 K they hold only for a perfect crystal, since a real one's defects can outnumber so few carriers.", "Each mass is that of one parabolic band with as many electrons and the same conductivity or Seebeck coefficient. Those are of the electrons alone, and count the undoped crystal's own among them.", "The values without an axis are for grains of all orientations side by side. In so low a symmetry the axes are the conductivity's principal ones, which are found anew at each doping and temperature.", "While one sign of carrier conducts, the coefficient depends on how the relaxation time changes with energy, and not on its length. The second set of values has scattering in proportion to the density of states, which in doped crystals missed measurements by more, nearly always falling short, and sometimes had the wrong sign.", "Doping only moves the Fermi level in the static crystal's bands, which is crude at 10²¹ per cm³. Phonon drag and polarons are left out, and whether the crystal can be so doped or so heated isn't calculated.", "The remaining notes are on the crystal's structure and ground state.", "r²SCAN puts Cu's and Ag's filled d levels too high, so such a compound's gap is typically 0.6 to 1.1 eV too narrow, and can close."], "caution": "Some of these results are doubtful; see the notes after them.", "structure": {"cell": {"a": 6.636, "b": 6.988, "c": 10.376, "beta": 129.68}, "sites": [["Cu", "2a", 0, 0.1574, 0], ["Cu", "2a", 0.2585, 0.324, 0.7512], ["Cd", "2a", 0.7529, 0.3286, 0.245], ["Ge", "2a", 0.5, 0.1695, 0.4981], ["Se", "2a", 0.1561, 0.3433, 0.2482], ["Se", "2a", 0.3455, 0.1467, 0.9813], ["Se", "2a", 0.6188, 0.314, 0.7494], ["Se", "2a", 0.8792, 0.1614, 0.5159]], "relaxed_in": "r²SCAN", "starting_structure": "a calculated one from the Materials Project"}, "values": {"net_doping_per_cm3": [1e+18, 1e+19, 1e+20, 1e+21], "seebeck_coefficient_microvolt_per_K": {"300 K": [-139, -53, null, null], "600 K": [-154, -105, -80, null], "900 K": [-127, -141, -121, null]}, "seebeck_coefficient_with_scattering_by_density_of_states_microvolt_per_K": {"300 K": [-71, -6, null, null], "600 K": [-99, -24, 50, null], "900 K": [-78, -48, 32, null]}, "seebeck_coefficient_by_axis_microvolt_per_K": {"best conducting": {"300 K": [-137, -52, null, null], "600 K": [-148, -107, -108, null], "900 K": [-137, -157, -160, null]}, "second": {"300 K": [-138, -55, null, null], "600 K": [-154, -107, -59, null], "900 K": [-122, -135, -94, null]}, "third": {"300 K": [-142, -51, null, null], "600 K": [-160, -101, -60, null], "900 K": [-118, -128, -86, null]}}, "conductivity_over_relaxation_time_1e18_per_ohm_m_s": {"300 K": [0.39, 2.4, null, null], "600 K": [0.63, 2.2, 9.4, null], "900 K": [1.5, 2.2, 8.1, null]}, "conductivity_over_relaxation_time_by_axis_1e18_per_ohm_m_s": {"best conducting": {"300 K": [0.44, 2.6, null, null], "600 K": [0.7, 2.4, 12, null], "900 K": [1.7, 2.5, 11, null]}, "second": {"300 K": [0.38, 2.3, null, null], "600 K": [0.6, 2.1, 8.4, null], "900 K": [1.4, 2.0, 7.0, null]}, "third": {"300 K": [0.36, 2.2, null, null], "600 K": [0.58, 2.1, 7.9, null], "900 K": [1.4, 2.0, 6.5, null]}}, "undoped_seebeck_coefficient_microvolt_per_K": {"300 K": -249, "600 K": -147, "900 K": -122}, "undoped_seebeck_coefficient_with_scattering_by_density_of_states_microvolt_per_K": {"300 K": -242, "600 K": -116, "900 K": -81}, "undoped_seebeck_coefficient_by_axis_microvolt_per_K": {"best conducting": {"300 K": -220, "600 K": -137, "900 K": -132}, "second": {"300 K": -267, "600 K": -150, "900 K": -118}, "third": {"300 K": -269, "600 K": -154, "900 K": -114}}, "undoped_conductivity_over_relaxation_time_1e18_per_ohm_m_s": {"300 K": 0.042, "600 K": 0.51, "900 K": 1.4}, "undoped_conductivity_over_relaxation_time_by_axis_1e18_per_ohm_m_s": {"best conducting": {"300 K": 0.05, "600 K": 0.57, "900 K": 1.6}, "second": {"300 K": 0.04, "600 K": 0.48, "900 K": 1.3}, "third": {"300 K": 0.037, "600 K": 0.47, "900 K": 1.3}}, "undoped_carriers_of_each_sign_per_cm3": {"300 K": 8.5e+16, "600 K": 1.6e+18, "900 K": 6.7e+18}, "fermi_level_above_the_conduction_band_bottom_eV": {"300 K": [0.06, 0.21, null, null], "600 K": [0.06, 0.19, 0.47, null], "900 K": [0.1, 0.16, 0.4, null]}, "conductivity_mass_in_electron_masses": {"300 K": [0.072, 0.12, null, null], "600 K": [0.098, 0.13, 0.3, null], "900 K": [0.15, 0.17, 0.35, null]}, "seebeck_mass_in_electron_masses": {"300 K": [0.055, 0.082, null, null], "600 K": [0.07, 0.09, 0.3, null], "900 K": [0.11, 0.12, 0.33, null]}, "highest_power_factor_over_relaxation_time_1e10_W_per_m_K2_s": {"300 K": 1.3, "600 K": 7.7, "900 K": 18}, "doping_at_that_power_factor_per_cm3": {"300 K": 9e+19, "600 K": 1e+20, "900 K": 2e+20}, "seebeck_coefficient_at_that_power_factor_microvolt_per_K": {"300 K": -37, "600 K": -83, "900 K": -118}, "with_a_coefficient_of_at_least_100_microvolt_per_K": {"highest_power_factor_over_relaxation_time_1e10_W_per_m_K2_s": {"300 K": 0.76, "600 K": 2.4}, "doping_at_that_power_factor_per_cm3": {"300 K": 1e+18, "600 K": 1e+19}, "seebeck_coefficient_at_that_power_factor_microvolt_per_K": {"300 K": -122, "600 K": -100}}, "gap_of_these_bands_eV": 0.16}, "ground_state": {"method": "r²SCAN", "program": "dft", "energy_above_hull_meV_per_atom": 15, "magnetic_order": "none"}, "notes_on_the_results": {"notes": ["The undoped crystal's own electrons and holes change the coefficient by 10 μV/K or more up to 10¹⁸ per cm³ at 600 K and up to 10¹⁹ at 900 K, and the second set's often at heavier doping and lower temperature too. Those values hang on the gap, and on giving electrons and holes the same relaxation time. r²SCAN usually makes a gap too narrow. HSE06 gives these bands a gap of 0.85 eV.", "The bands have a gap of 0.16 eV, against a gap of 0.20 eV without spin–orbit coupling.", "Within 0.3 eV of their bottom, the conduction bands have minima at Γ (one valley).", "A null Seebeck coefficient at one doping is where the Fermi level would lie over 0.5 eV beyond the gap, which wasn't calculated.", "The highest power factor is sought among the dopings of 10¹⁷ to 10²¹ per cm³ that give the coefficient the carriers' own sign, and leave the Fermi level within 0.5 eV of the gap. At 300, 600 and 900 K it is still rising at one of those limits. At 300 and 600 K its coefficient is under 100 μV/K in size, so the carriers' own conduction of heat would leave a poor thermoelectric.", "The remaining notes are on the crystal's structure and ground state.", "Another structure of this formula, one from the Materials Project in space group I-42m, lies 12 meV per atom below the crystal."]}, "run_times": {"this_property": ["r²SCAN+SOC single point with band energies, 4 runs (16 atoms, 54 k-points): from 46 s (bands at 12 k-points) to 3.8 min (bands at 39 k-points) on 16 vCPUs (Intel Xeon), summing to 7.4 min.", "BoltzTraP2, band interpolation and Boltzmann transport (16 atoms, 18 bands, 97 irreducible k-points): 16 s on 4 vCPUs (Intel Xeon).", "BoltzTraP2, band interpolation and search for valleys (16 atoms, 18 bands, 97 irreducible k-points): 9 s on 4 vCPUs (Intel Xeon).", "Together these used 2.0 vCPU-hours."]}}